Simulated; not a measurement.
{"molecule": "CH2Br2", "what": "The cross section and rate for the ionisation of dibromomethane by electrons, with its polarisability, in the gas", "formula": "CH2Br2", "about": "Each species is calculated as one molecule in vacuum, in its lowest form found. Molecules are chosen to fill series, and some have never been made.", "series": ["The ions of MH2Br2, in the gas", "The ions of CBr2X2, in the gas", "The ions of CH2X2, in the gas", "The ions of CHₙBr2, in the gas", "The ions of CH₄₋ₙBrₙ, in the gas", "The ions of CH2Brₙ, in the gas"], "method": {"structure": "The lowest form found of the neutral, a singlet, from starts that the learned potential OrbMol-v2 proposed. It was relaxed in ωB97X-D3(BJ), in PySCF.", "cross_section": "The binary-encounter-Bethe (BEB) model of Kim and Rudd (Phys. Rev. A 50, 3954), a formula with no fitted constant, on the binding and kinetic energies of Hartree–Fock orbitals from PySCF 2.15.1. Those are in def2-TZVP. The level with the largest share (94%) of the orbital that ωB97X-D3(BJ)'s ion lacks is moved to ωB97M-V's vertical ionisation energy, as is any that lies above that, and the others keep Hartree–Fock's energies, which are often too deep. The rates depend strongly on those levels, so they're rougher than the peak. It's the total over all the ions that a collision gives, but leaves out excitation followed by autoionisation. Orbitals of like energies are listed together. Atoms beyond Ne have that basis uncontracted, and SBKJC core potentials, after Huo and Kim (Chem. Phys. Lett. 319, 576). Ionisation from those cores is left out.", "on_G₀W₀'s_levels": "The same sum, on ωB97X-D3(BJ)'s orbitals in that basis, with their binding energies from PySCF's G₀W₀ (density-fitted, by analytic continuation), and with no level moved. Each estimates a band of the photoelectron spectrum, without spin–orbit coupling, though beyond about 20 eV a real band often breaks up into satellites. Levels that DFT puts deeper than 40 eV only keep DFT's energies, and are marked so. A level's make-up is Löwdin's, in the free atoms' orbitals.", "dipole_and_polarisability": "ωB97M-V without its VV10 term, in PySCF, with all electrons in x2c-TZVPPall and diffuse functions. The polarisability is the electronic part alone, from the dipole in small static fields."}, "checks_against_measurements": ["On 13 measured peak cross sections of main-group molecules (etchants, CO2 and halides of Si, Ga, Ge and Sn), BEB on Hartree–Fock's levels is off by a mean of 1.54 Å² (20.6%), and it misses the limits that were set beforehand (20% in values, 50% in their differences, and 85% of those with the right sign). Its mean signed error is -9.8%, and its largest is 3.71 Å². Its differences between related molecules are 38% off, and 10 of the 11 that are clearly not zero have the right sign. On those 13, BEB on G₀W₀'s levels is off by 22.7%, and misses the limits too. On 7 more (alcohols, oxides of nitrogen and C2H2), which are too few to judge, the two are off by 12.5% and 20.6%, or 16.1% and 19.5% with a rough value for SiMe4.", "The rates, and the cross sections away from the peak, aren't checked.", "On 240 measured photoelectron bands up to 20 eV, of 50 small closed-shell molecules with no metal (matched in order), G₀W₀ is off by a mean of 0.24 eV (1.6%) and at most 1.0 eV, which passes the limit of 3% that was set beforehand. On 58 measured first bands of closed shells, many with heavy atoms, G₀W₀ is off by a mean of 0.15 eV (1.3%) and at most 0.5 eV, which passes the limit of 3% that was set beforehand. Radicals' aren't checked.", "On 16 measured polarisabilities (of hydrides, halides, three metallocenes and OsO4), ωB97M-V is off by a mean of 0.31 Å³ (3.6%), which passes the limit of 6% that was set beforehand, as do its trends. Its mean signed error is -2.2%, and its largest is 0.93 Å³. Its differences between related molecules are 11% off, and 23 of the 23 that are clearly not zero have the right sign."], "vertical_ionisation_energy_eV": {"ωB97M-V": 10.4, "PBE0-D3(BJ)": 10.18, "r²SCAN-D4": 10.09, "B2GP-PLYP-D3(BJ)": 10.32, "CCSD(T)": 10.46}, "Hartree–Fock_orbitals_[binding_eV,kinetic_eV,electrons]": [[10.9, 20.0, 2, "moved to the ionisation energy"], [11.2, 20.5, 2], [11.6, 19.1, 4], [14.6, 23.0, 2], [15.7, 22.9, 2], [18.0, 25.7, 2], [24.1, 28.3, 2], [28.2, 14.4, 2], [30.8, 19.9, 2], [308.9, 436.2, 2]], "BEB_cross_section_Å²": {"12 eV": 0.438, "15 eV": 2.01, "20 eV": 4.58, "30 eV": 7.81, "50 eV": 10.2, "70 eV": 10.4, "100 eV": 9.84, "200 eV": 7.45, "500 eV": 4.21, "1000 eV": 2.51}, "its_peak": {"eV": 65, "Å²": 10.4}, "BEB_rate_coefficient_for_Maxwellian_electrons_m³_per_s": {"kT = 2 eV": {"value": 2.9e-16, "with_the_methods'_highest_and_lowest_ionisation_energies": [2.8e-16, 3.1e-16]}, "kT = 3 eV": {"value": 2.5e-15, "with_the_methods'_highest_and_lowest_ionisation_energies": [2.5e-15, 2.6e-15]}, "kT = 5 eV": {"value": 1.6e-14, "with_the_methods'_highest_and_lowest_ionisation_energies": [1.6e-14, 1.7e-14]}, "kT = 10 eV": {"value": 8e-14, "with_the_methods'_highest_and_lowest_ionisation_energies": [7.9e-14, 8.1e-14]}}, "on_G₀W₀'s_levels": {"G₀W₀_levels_[binding_eV,kinetic_eV,electrons,make-up]": [[10.5, 20.1, 2, "100% Br 4p"], [10.8, 21.0, 2, "90% Br 4p"], [11.2, 19.2, 4, "97% Br 4p"], [14.1, 23.7, 2, "60% Br 4p, 31% C 2p"], [14.9, 23.5, 2, "44% Br 4p, 39% C 2p"], [16.6, 25.6, 2, "59% C 2p, 29% H 1s"], [21.5, 29.7, 2, "33% Br 4s, 27% C 2s"], [24.8, 14.7, 2, "84% Br 4s"], [26.7, 19.7, 2, "55% Br 4s, 27% C 2s"], [282.7, 435.7, 2, "100% C 1s", "DFT's"]], "BEB_cross_section_Å²": {"12 eV": 0.605, "15 eV": 2.3, "20 eV": 5.08, "30 eV": 8.58, "50 eV": 11.0, "70 eV": 11.2, "100 eV": 10.6, "200 eV": 7.95, "500 eV": 4.47, "1000 eV": 2.66}, "its_peak": {"eV": 64, "Å²": 11.3}, "BEB_rate_coefficient_for_Maxwellian_electrons_m³_per_s": {"kT = 2 eV": 3.4e-16, "kT = 3 eV": 2.8e-15, "kT = 5 eV": 1.8e-14, "kT = 10 eV": 8.8e-14}, "agreement": "Its first level, at 10.54 eV, is within 1% of ωB97M-V's vertical ionisation energy without its spin–orbit shift. Its peak is 8% above that on Hartree–Fock's levels, and its rate at kT = 3 eV is 14% above theirs."}, "in_ωB97M-V": {"dipole_moment_D": 1.42, "mean_polarisability_Å³": 8.6}, "atoms_in_ωB97X-D3(BJ)_Å": "C 0.000 0.000 0.000; H 0.201 -1.065 0.006; H 0.031 0.409 -1.003; Br 1.358 0.868 1.039; Br -1.763 0.278 0.703", "run_times": ["ωB97X-D3(BJ) relaxations of a neutral species, with its vibrations, and its single points in four functionals and with spin–orbit coupling, and its ions at that structure, its Hartree–Fock orbitals and its dipole in small fields, in PySCF (5 atoms): 210 s on 4 vCPUs (AMD EPYC).", "ωB97X-D3(BJ) single points of a neutral and its cation, with the neutral's Hartree–Fock orbitals and G0W0 levels, in PySCF (5 atoms): 37 s on 4 vCPUs (AMD EPYC)."]}